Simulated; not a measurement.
{"formula": "C10H16Ag2I4N4", "space_group": "P-1", "property": "electric field gradients and quadrupole couplings", "method": {"name": "r²SCAN+rVV10", "program": "dft", "known_error": "In our tests on 74 crystals, 83 quadrupole couplings of various elements lay typically 10% from the measured ones, and within 25% four times in five, though small ones can be far off."}, "notes": ["The gradients are for atoms at rest. Vzz is the tensor's principal value of largest size. A coupling is the size of eQVzz/h, for the isotope's tabulated quadrupole moment Q (Stone, IAEA, INDC(NDS)-0833, 2021). A site's number counts its element's sites in the structure's order.", "Spin–orbit coupling is left out, which can move the gradients at and beside I. In our tests it moved some heavy elements' by next to nothing, and Bi's in Bi₂Se₃ by over half.", "Our tests had no ²H, and no ¹⁴N in a molecule. Where water or a CH₃, NH₃ or NH₄ group turns, a measured coupling is an average, and can be far smaller.", "The remaining notes are on the crystal's structure and ground state.", "r²SCAN+rVV10 puts Cu's and Ag's filled d levels too high, so such a compound's gap is typically 0.6 to 1.1 eV too narrow, and can close.", "With spin–orbit coupling a gap in r²SCAN+rVV10 is usually too narrow, so it needn't be nearer the real one than the gap without."], "values": {"sites": {"Ag": {"Vzz_1e21_V_per_m2": 3.54, "asymmetry": 0.28}, "C1": {"Vzz_1e21_V_per_m2": 4.42, "asymmetry": 0.08}, "C2": {"Vzz_1e21_V_per_m2": -2.43, "asymmetry": 0.46}, "C3": {"Vzz_1e21_V_per_m2": -2.8, "asymmetry": 0.38}, "C4": {"Vzz_1e21_V_per_m2": -2.13, "asymmetry": 0.14}, "C5": {"Vzz_1e21_V_per_m2": 3.76, "asymmetry": 0.45}, "N1": {"Vzz_1e21_V_per_m2": -3.91, "asymmetry": 0.15, "isotope": "14N", "quadrupole_coupling_size_MHz": 1.93, "highest_NQR_line_MHz": 1.52}, "N2": {"Vzz_1e21_V_per_m2": -4.73, "asymmetry": 0.07, "isotope": "14N", "quadrupole_coupling_size_MHz": 2.34, "highest_NQR_line_MHz": 1.79}, "H1": {"Vzz_1e21_V_per_m2": 2.67, "asymmetry": 0.08, "isotope": "2H", "quadrupole_coupling_size_MHz": 0.185, "highest_NQR_line_MHz": 0.142}, "H2": {"Vzz_1e21_V_per_m2": 2.93, "asymmetry": 0.09, "isotope": "2H", "quadrupole_coupling_size_MHz": 0.203, "highest_NQR_line_MHz": 0.156}, "H3": {"Vzz_1e21_V_per_m2": 2.69, "asymmetry": 0.1, "isotope": "2H", "quadrupole_coupling_size_MHz": 0.186, "highest_NQR_line_MHz": 0.144}, "H4": {"Vzz_1e21_V_per_m2": 2.71, "asymmetry": 0.1, "isotope": "2H", "quadrupole_coupling_size_MHz": 0.187, "highest_NQR_line_MHz": 0.145}, "H5": {"Vzz_1e21_V_per_m2": 2.76, "asymmetry": 0.09, "isotope": "2H", "quadrupole_coupling_size_MHz": 0.191, "highest_NQR_line_MHz": 0.148}, "H6": {"Vzz_1e21_V_per_m2": 2.61, "asymmetry": 0.09, "isotope": "2H", "quadrupole_coupling_size_MHz": 0.18, "highest_NQR_line_MHz": 0.139}, "H7": {"Vzz_1e21_V_per_m2": 2.62, "asymmetry": 0.08, "isotope": "2H", "quadrupole_coupling_size_MHz": 0.181, "highest_NQR_line_MHz": 0.139}, "H8": {"Vzz_1e21_V_per_m2": 2.76, "asymmetry": 0.11, "isotope": "2H", "quadrupole_coupling_size_MHz": 0.19, "highest_NQR_line_MHz": 0.148}, "I1": {"Vzz_1e21_V_per_m2": 29.5, "asymmetry": 0.49, "Vzz_axis": "at 29° to its shortest bond (to Ag)", "isotope": "127I", "quadrupole_coupling_size_MHz": 491, "highest_NQR_line_MHz": 141}, "I2": {"Vzz_1e21_V_per_m2": -17.1, "asymmetry": 0.52, "Vzz_axis": "towards a neighbouring H", "isotope": "127I", "quadrupole_coupling_size_MHz": 285, "highest_NQR_line_MHz": 81.7}}}, "structure": {"cell": {"a": 7.045, "b": 7.392, "c": 9.676, "alpha": 87.63, "beta": 86.63, "gamma": 70.91}, "sites": [["Ag", "2i", 0.2048, 0.0095, 0.4969], ["C", "2i", 0.1707, 0.5677, 0.3369], ["C", "2i", 0.2106, 0.5375, 0.0791], ["C", "2i", 0.3142, 0.3983, 0.9898], ["C", "2i", 0.3957, 0.2936, 0.2028], ["C", "2i", 0.4386, 0.9356, 0.9837], ["N", "2i", 0.2643, 0.4699, 0.2104], ["N", "2i", 0.4292, 0.2472, 0.0691], ["H", "2i", 0.0431, 0.5206, 0.3697], ["H", "2i", 0.105, 0.6781, 0.0606], ["H", "2i", 0.1188, 0.721, 0.3141], ["H", "2i", 0.2796, 0.5342, 0.4168], ["H", "2i", 0.3189, 0.3937, 0.8783], ["H", "2i", 0.3316, 0.0021, 0.9046], ["H", "2i", 0.3574, 0.9076, 0.0774], ["H", "2i", 0.4632, 0.203, 0.2892], ["I", "2i", 0.0465, 0.8424, 0.7307], ["I", "2i", 0.4166, 0.2292, 0.6251]], "relaxed_in": "r²SCAN+rVV10", "starting_structure": "a measured one from the Crystallography Open Database"}, "ground_state": {"method": "r²SCAN+rVV10", "program": "dft", "energy_above_hull_meV_per_atom": 193, "magnetic_order": "none"}, "notes_on_the_results": {"notes": ["By Löwdin's projections, I1's p orbital along the axis of Vzz holds 1.76 electrons, and the two across it 1.92 each on average; I2's p orbital along the axis of Vzz holds 1.93 electrons, and the two across it 1.84 each on average. These counts move charge from anions to cations, so they compare only between sites with like neighbours, and to about 0.03 electron. In our tests an imbalance of under 0.2 electron followed the gradient poorly."]}, "run_times": {"this_property": ["r²SCAN+rVV10 single point with electric field gradients (36 atoms, 90 k-points): 26 s on 16 vCPUs (AMD EPYC).", "r²SCAN+rVV10 single point (36 atoms, 90 k-points): 34 s on 16 vCPUs (AMD EPYC).", "Together these used 16 vCPU-minutes."]}}